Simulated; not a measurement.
{"formula": "Ti2C", "space_group": "R-3m", "property": "surface energy and work function", "of": {"face": "(1 0 -1 1)", "termination": "Ti, with C at 0.67 Å beneath it as cut"}, "method": {"name": "r²SCAN on a slab", "program": "dft", "known_error": "In our r²SCAN tests, work functions were 0.2 eV too low on average and up to 0.7 (37 faces of 16 crystals), and five elements' mean surface energies within 21% of measurement; compounds' are untested."}, "notes": ["The surface stress is rough: in our test on one face of a metal, it went from 0.8 to 1.9 N/m with the mesh and the thickness.", "The cut breaks 46.4 Ti–Ti (2.88 to 3.11 Å) and 13.3 Ti–C (2.11 Å) bonds per nm², for the two new faces together.", "The slab is bare and stoichiometric. A learned potential (PET-OMat) chose its cut and starting positions, from which r²SCAN relaxed it. A reconstruction may have been missed, and no other thickness was tried."], "caution": "The crystal's structure or ground state is in some doubt; see the notes after the results.", "structure": {"cell": {"a": 3.078, "c": 14.462}, "sites": [["Ti", "6c", 0, 0, 0.2548], ["C", "3a", 0, 0, 0]], "relaxed_in": "r²SCAN", "starting_structure": "a calculated one from the Alexandria database", "slab": {"atoms": 18, "thickness_A": 15.7, "surface_cell": {"a": 3.08, "b": 5.14, "gamma": 107.4}}}, "values": {"surface_energy_J_per_m2": 2.62, "work_function_eV": 3.1, "tensile_surface_stress_averaged_over_directions_N_per_m": 1.5, "outer_atoms_move_out_from_slab_middle_A": {"Ti": -0.17}}, "ground_state": {"method": "r²SCAN", "program": "dft", "energy_above_hull_meV_per_atom": 20, "magnetic_order": "none"}, "notes_on_the_results": {"notes": ["The remaining notes are on the crystal's structure and ground state.", "Another structure of this formula, one from the Materials Project in space group Fd-3m, lies 15 meV per atom below the crystal."]}, "run_times": {"this_property": ["The learned potential PET-OMat, first guess at the structure, which DFT may not use (3 atoms): 11 s on 4 vCPUs (AMD EPYC).", "The learned potential PET-OMat, screening and relaxations of candidate slabs, 3 runs (at most 112 atoms): from 34 s (1 face) to 2.0 min (12 faces) on 16 vCPUs (AMD EPYC), summing to 3.2 min.", "r²SCAN relaxation in a fixed cell (9 atoms, 144 k-points, cell with vacuum, 4 steps): 14 s on 4 vCPUs (Intel Xeon).", "r²SCAN relaxation in a fixed cell, 2 runs (cell with vacuum, 6 steps): 23 s (21 atoms, 84 k-points) and 36 s (18 atoms, 144 k-points) on 16 vCPUs (Intel Xeon).", "r²SCAN single point, 4 runs: from 14 s (9 atoms, 324 k-points, cell with vacuum) to 39 s (3 atoms, 5,580 k-points) on 4 vCPUs (Intel Xeon), summing to 1.8 min.", "r²SCAN single point, 2 runs (cell with vacuum): 25 s (21 atoms, 180 k-points) and 28 s (18 atoms, 198 k-points) on 16 vCPUs (Intel Xeon).", "Together these used 91 vCPU-minutes.", "These runs were for 3 cuts of its faces together."]}}